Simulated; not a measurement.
{"fragment": "CH3O", "formula": "CH3O", "covered_by": "hfac*, 2 in the cell, or 1.3 a nm²", "abbreviations": {"hfac": "hexafluoroacetylacetonate, C5HO2F6"}, "face": "Rh(111)", "about": "Part of a network of reactions for the thermal atomic layer deposition of Rh on itself. The slab was cut from the crystal at rev-vdW-DF2's lattice (a = 3.811 Å), and is 6.6 Å thick, with its lowest 50% of atoms held. In rev-vdW-DF2's tests of this slab with Cl, CO and an adatom, a finer k-mesh than the energies' moved an energy of adsorption by up to 0.01 eV (0.6%), a wider cell (where the site was the same) by 0.04 eV (2.1%), and more held layers by 0.06 eV (3.0%), where the percentages are of those energies' mean size. The clean slab has no moment in rev-vdW-DF2, but r²SCAN+rVV10 has a magnetic state that is 3 meV an atom lower, which isn't used.", "method": "Plane-wave PAW DFT in our DFT code. rev-vdW-DF2 made the structures and vibrations, from starts that learned potentials proposed, and r²SCAN+rVV10, optB88-vdW and RPBE are single points on those structures. optB88-vdW is close kin to rev-vdW-DF2, so their agreement shows little. RPBE has no dispersion, so it binds large fragments too weakly, to the slab and to each other. A star marks what is adsorbed. Energies are electronic, with no zero-point energy unless they say so. PET-MAD ran with D3 dispersion. The slab is Rh100, with its lowest 50 atoms held, in a cell of 1.57 nm² by 25 Å, with a dipole correction. Its k-mesh is 2×2 shifted for structures and 3×3 for energies, which are extrapolated from a Gaussian smearing of 0.2 eV. Each energy had a search for lower electronic states. rev-vdW-DF2's also tested for a magnet, and the other methods have spin only where it found one. In a bond or a structure the slab's atoms are marked (s) and the layer's (l), and z is from the slab's highest atom under the layer alone. Atoms count as bonded within 1.22 times the sum of their covalent radii plus 0.1 Å, and hollows of different stacking aren't told apart. Wavenumbers are with the slab held still, so by the reduced mass the stretch of a bond to one of its atoms is too low, by up to about half where that atom is much the lighter. The layer is held still too, so the stretch of a heavy atom's bond to one of its light atoms can be several times too low. The layer's copies are spectators, and whatever the equation names is added to them. Every structure has that same count, which stay whole on the slab but are arranged anew, and its energy is taken against the layer alone, as its own search arranged it, which needn't be the lowest way. What is added can squeeze the spectators into the rest of a small cell, which can cost more than on a wide face at this coverage. Only a metal atom that is added, bare or in a complex, may bond to spectators, and not if one of its ligands is their like. Any other bond to one counts as another species, and so as another step. Whether such a layer would form, or last at a process's temperature, isn't tested here.", "the_layer_alone_in_rev-vdW-DF2": {"copies_by_their_bonds": {"C to 1 Rh (×3); O to 1 Rh; O to 2 Rh": 2}}, "known_errors": ["Against 9 binding energies of H, O and small molecules on Ru, Rh and Ir, derived from measurements, the mean absolute error was 0.33 eV (29% of the mean size) in rev-vdW-DF2, 0.49 (43%) in r²SCAN+rVV10, 0.33 (29%) in optB88-vdW and 0.29 (25%) in RPBE. In rev-vdW-DF2, all of them were too strong. RPBE's error is mostly that of NH₃ and two alkanes, which it binds too weakly or not at all. In rev-vdW-DF2, 7 differences between them of over 0.2 eV (0.61 on average) were 25% off, and 100% had the right sign. So rev-vdW-DF2 missed our pass mark (0.2 eV and 25%, with differences under 50% off and 85% right in sign). Trends between faces are barely tested. No measured case had a halogen, a precursor or a large ligand, or was on Mo or a compound.", "That check is of clean faces. Among spectators only two values were checked, water's binding among O on Ru and CO's barrier to burning among O on Rh (with 0.44 of a layer, against the measured 0.5), and the mean absolute error was 0.18 eV (20% of the mean size) in rev-vdW-DF2, 0.33 (37%) in r²SCAN+rVV10, 0.18 (21%) in optB88-vdW and 0.27 (30%) in RPBE. These are too few for a pass.", "A lower arrangement may exist. A fragment that is no step's reactant has seldom had such a start.", "Of 161 random states and tops on covered faces, a search twice as long from another seed found one lower by over 0.1 eV for 29 (18%), by 1.12 eV at most, and only a higher one for 25. It found one for 1 of the 2 that had none.", "In 14 random cases with no spin in the narrower cells, VASP's r²SCAN+rVV10 gave the saddles' heights over their two ends within 0.008 eV of this program's on average (1.0% of their mean size), and 0.04 eV at worst."], "search": "The learned potential PET-MAD relaxed 73 starts, and then 32 changes to the lowest. Some were set aside, as it broke up (2 starts); it bonded to a spectator (2 starts). Another learned potential relaxed the lowest again. DFT relaxed 4 of the proposed structures.", "reaction": "CH4(g) + H2O(g) → CH3O* + 1.5 H2(g)", "its_energy_eV": {"covered": {"rev-vdW-DF2": 0.66, "r²SCAN+rVV10": 0.64, "optB88-vdW": 0.56, "RPBE": 1.56, "range": "1.00 eV, 117% of their mean size (0.10 eV without RPBE)", "signs": "agree"}, "clean": {"rev-vdW-DF2": 0.84, "r²SCAN+rVV10": 0.79, "optB88-vdW": 0.76, "RPBE": 1.68}}, "rise_from_the_clean_face_eV": {"rev-vdW-DF2": -0.17, "r²SCAN+rVV10": -0.15, "optB88-vdW": -0.21, "RPBE": -0.11, "range": "0.10 eV, 62% of their mean size (0.06 eV without RPBE)", "signs": "agree"}, "in_rev-vdW-DF2": {"bonded": "O to 3 Rh", "bonded_on_the_clean_face": "O to 3 Rh", "bonds_to_the_slab_Å": {"O5–Rh(s)": [2.12, 2.13, 2.16]}, "own_bonds_Å": {"C1–H2": 1.1, "C1–H3": 1.1, "C1–H4": 1.1, "C1–O5": 1.44}, "bader_charge_e": -0.36, "bader_charges_e": {"C1": 0.45, "H2": 0.04, "H3": 0.05, "H4": 0.06, "O5": -0.97}, "work_function_eV": {"the_layer_alone": 5.93, "with_it": 5.65}, "wavenumbers_cm-1": "94 119 138 285 312 320 954 1118 1120 1402 1423 1426 2940 3021 3038", "to_the_nearest_spectators_Å": ["H4–F(l) 2.46", "H3–F(l) 2.69"], "structure_Å": "C1 0.00 0.00 2.67; H2 0.89 -0.59 2.94; H3 -0.91 -0.50 3.03; H4 0.07 1.01 3.08; O5 -0.07 0.09 1.23; Rh(s) -0.07 -1.47 -0.21; Rh(s) -1.47 0.90 -0.20; Rh(s) 1.28 0.88 -0.21; F(l) -0.35 3.38 2.53; F(l) -3.53 -0.90 2.56"}, "notes": ["Some of the clean face's values are from a cell of another width."], "run_times": ["a search for a fragment's layers with the learned potential PET-MAD (184 atoms): 4,902 s on 16 vCPUs (AMD EPYC).", "anneals by molecular dynamics, and relaxations with a learned potential, and not DFT (128 atoms): 99 s on one shared H100.", "relaxations with a learned potential, and not DFT, 2 runs (128 to 133 atoms): 2 s each on one shared H100.", "rev-vdW-DF2 relaxation of a slab in our DFT code, 8 runs (128 to 133 atoms): 228 to 1,712 s each on 16 vCPUs (AMD EPYC, Intel Xeon).", "rev-vdW-DF2 single point on a slab in our DFT code, with a search for lower electronic states, 4 runs (128 to 133 atoms): 104 to 2,424 s each on 16 vCPUs (AMD EPYC, Intel Xeon).", "a search for a fragment's poses with the learned potential PET-MAD (105 atoms): 378 s on 16 vCPUs (Intel Xeon).", "a search for a fragment's poses among spectators with the learned potential PET-MAD (133 atoms): 406 s on 16 vCPUs (AMD EPYC).", "r²SCAN+rVV10 single point on a slab in our DFT code, with a search for lower electronic states, 2 runs (128 to 133 atoms): 438 to 762 s each on 16 vCPUs (AMD EPYC, Intel Xeon).", "optB88-vdW single point on a slab in our DFT code, with a search for lower electronic states, 2 runs (128 to 133 atoms): 174 to 548 s each on 16 vCPUs (Intel Xeon).", "RPBE single point on a slab in our DFT code, with a search for lower electronic states, 2 runs (128 to 133 atoms): 91 to 316 s each on 16 vCPUs (AMD EPYC, Intel Xeon).", "rev-vdW-DF2 force constants of an adsorbate by finite differences in our DFT code (133 atoms): 1,716 s on 16 vCPUs (Intel Xeon)."]}